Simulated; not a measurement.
{"formula": "In2O3", "crystal": "In2O3", "space_group": "Ia-3", "property": "how much a point defect lowers the lattice thermal conductivity", "of": {"defect": "Y on In's site", "site": "24d (0.2838, 0, 0.25)", "charge": 2, "unpaired_electrons": 0, "guest's_distance_from_that_site_in_r²SCAN_Å": 0.22, "masses_amu": {"Y": 88.9, "In": 114.8}, "1e20_per_cm3_as_percent_of_the_atoms": 0.13}, "series": ["Defects on In's site in In2O3, at a charge of +2, as scatterers of heat", "Y on In's site in In2O3, at each charge, as a scatterer of heat", "Y on In's site in different crystals, at a charge of +2, as a scatterer of heat"], "method": {"programs": "VASP 6.6.1 for the forces, phono3py 4.13 for three-phonon scattering and the Boltzmann equation, FourPhonon 1.3 for four-phonon scattering, and our own scripts for the sum over the three lowest branches, isotope scattering (by Tamura's formula), relaxations, force constants and T-matrix", "steps": ["The defect's spin and starting structure were taken from a separate search of ours in VASP, among several structures.", "It was relaxed in r²SCAN in supercells of 80 and 160 sites, and from r²SCAN's structure in HSE06 and in PBEsol in 80, each at that method's own lattice constants, in a uniform background charge. Its distances and stretching constants are given for the large supercell in r²SCAN, and for the small one in the other two.", "In each of those, force constants were calculated for the guest and its first neighbours, and for any far-moved or spin-bearing atoms and their neighbours, by moves of ±0.02 Å, with symmetry used for equivalent atoms. In r²SCAN's small supercell that was done for the nearest 17 atoms, out to about the second neighbours, and every method takes the outer ones' part from there. In r²SCAN's large supercell it was also done for 4 atoms at the ends of the bonds beyond those that the strain weakens most, and every method takes their part from there. HSE06 and PBEsol take the change from the small supercell to the large one from r²SCAN. Further out, to about 9 Å, the change in the force constants comes from the defect's strain and the pure crystal's third-order constants.", "Each phonon's rate of scattering is the T-matrix's, which holds to all orders for one defect in an endless crystal (after Mingo and others, 2010). It's averaged over the defect's orientations, multiplied by the concentration, and added to the phonon's other rates. A rate that is given for a frequency is a weighted mean over the phonons within about 12% of it, each scaled to it as the fourth power (or within about 20% and as the square, for the pure crystal's). So near a sharp resonance it can be far from the rate at that very frequency. Mass and bonds interfere, so their separate parts don't add up to the whole. A resonance here is a frequency at which one scattering channel's phase shift rises through an odd multiple of π/2, where that channel scatters as strongly as it can. It may be sharp or very broad, and is counted only if the shift goes on by at least 0.1π before it falls back. The shifts are found with the crystal's spectrum smoothed over about 0.2% of its highest frequency, so a resonance that needs a sharper feature of that spectrum, such as a flat band's edge, isn't counted. In 200 tests on coarser grids of frequencies and wavevectors, 96% gave the same result within 3%. In the others the lowest resonance moved by up to 60%, or was found on only one grid.", "The pure crystal was relaxed in each method, at 0 K and with no thermal expansion. HSE06's was relaxed in r²SCAN with the hybrid's change in the forces and stress added, as found in a supercell of 80 atoms.", "Its harmonic force constants come from moving each atom by ±0.02 Å, in r²SCAN in a supercell of 160 atoms. HSE06's and PBEsol's are those, plus the method's own difference from r²SCAN in 80 atoms. Each supercell has one k-point, away from Γ, and a cutoff of 420 eV. The dipoles' long-range part has VASP's Born charges in PBEsol, and the electronic permittivity in r²SCAN from our DFT code. It's multiplied by 1.06 in HSE06 and 0.88 in PBEsol, as fitted to their distant force constants.", "Its third- and fourth-order constants were fitted to the forces in small, randomly shaken supercells, in r²SCAN and in PBEsol. HSE06 has no fit of its own. It takes r²SCAN's, with the third order multiplied by 1.03, the ratio of the two methods' cubic forces in one shaken supercell.", "The conductivity is the lattice's alone, with three-phonon, four-phonon and natural isotope scattering, and is a mean over directions unless one is named. Relaxation times were summed over a mesh of 343 wavevectors, except in the three lowest branches, which our own script summed over 6,000 distinct ones that crowd towards Γ. There the three- and four-phonon rates are interpolated, with the three-phonon ones near Γ calculated on meshes two and four times as fine. For longer waves than were calculated, both are taken to fall as the square of the frequency. What the full solution of the Boltzmann equation adds to the relaxation times' result was taken from a mesh of 125 wavevectors, and the tunnelling between branches was added."], "known_error": "This method missed our pass mark against measurements at 300 K. For 11 impurities that give few free carriers, r²SCAN's added thermal resistivity is typically off by a factor of 1.6, either way, where the mark was 1.5. The worst three are off by 2.5 to 3, and the conductivity itself typically by 22%. Of 21 pairs of their samples that differ clearly, 15 are in the right order. A twelfth impurity gave no result. No oxide is in that check. It's much worse for dopants that give free carriers. For five in Si, 3C-SiC and GaN, the measured added resistivity is typically four times r²SCAN's, and can be far more, probably because the carriers' own scattering is left out. So these values aren't those of a crystal with that many free carriers. The change in the force constants is cut off beyond the nearest atoms, in every method alike. Against r²SCAN's own forces for a frozen sound wave, on ten dopants, that put the bonds' part of the scattering off by about 10% in the middle of the acoustic band, and by a typical factor of 1.5 (2.7 at worst) at the lowest frequencies tested, either way. Against published calculations of 12 defects, r²SCAN's added resistivity is within 40% for nine. For three shallow dopants it's about two to four times smaller than theirs, which we haven't explained."}, "results": {"r²SCAN": {"mean_conductivity_at_300_K_without_free_carriers_W_per_m_K": {"pure": 12.9, "1e17 per cm³": 12.9, "1e18 per cm³": 12.8, "1e19 per cm³": 12.6, "1e20 per cm³": 10.6, "1e21 per cm³": 5.81}, "defects_per_cm3_that_lower_it_by": {"a tenth": 4.8e+19, "half": 7.4e+20}, "with_1e20_defects_per_cm3": {"fall_at_300_K_percent": 18, "added_thermal_resistivity_at_300_K_m_K_per_kW": 17, "conductivity_at_300_K_with_part_of_the_scattering_W_per_m_K": {"the change of mass alone": 12.8, "the change of the bonds alone": 10.5}, "other_conductivities_W_per_m_K": {"at 200 K": {"pure": 22.4, "with_defects": 16.2}, "at 400 K": {"pure": 9.29, "with_defects": 8.09}, "at 600 K": {"pure": 6.12, "with_defects": 5.62}, "with boundaries that limit free paths to 20 nm, at 300 K": {"pure": 3.85, "with_defects": 3.38}, "with boundaries that limit free paths to 100 nm, at 300 K": {"pure": 6.41, "with_defects": 5.31}, "with boundaries that limit free paths to 1000 nm, at 300 K": {"pure": 10.1, "with_defects": 8.18}}, "below_which_half_of_the_heat_is_carried_by_relaxation_times_at_300_K": {"frequency_THz": {"pure": 1.6}, "free_path_nm": {"pure": 140}}, "mean_scattering_rates_of_phonons_at_300_K_per_ns": {"0.5 THz": {"by_the_defects": 0.1, "by_their_mass_alone": 0.00079, "by_their_bonds_alone": 0.1, "in_the_pure_crystal": 4.0}, "1 THz": {"by_the_defects": 1.6, "by_their_mass_alone": 0.013, "by_their_bonds_alone": 1.6, "in_the_pure_crystal": 14}, "1.5 THz": {"by_the_defects": 8.5, "by_their_mass_alone": 0.066, "by_their_bonds_alone": 8.9, "in_the_pure_crystal": 30}, "2 THz": {"by_the_defects": 30, "by_their_mass_alone": 0.22, "by_their_bonds_alone": 33, "in_the_pure_crystal": 52}, "3 THz": {"by_the_defects": 63, "by_their_mass_alone": 1.5, "by_their_bonds_alone": 72, "in_the_pure_crystal": 110}, "4 THz": {"by_the_defects": 68, "by_their_mass_alone": 6.0, "by_their_bonds_alone": 75, "in_the_pure_crystal": 190}}}, "lowest_resonance": {"frequency_THz": 4.5}, "the_guest's_neighbours": [{"to": "2 O", "distance_Å": 2.2, "stretching_constant_eV_per_Å2": 7.3}, {"to": "2 O", "distance_Å": 2.22, "stretching_constant_eV_per_Å2": 5.8}, {"to": "2 O", "distance_Å": 2.23, "stretching_constant_eV_per_Å2": 7.1}], "In's_neighbours_in_the_pure_crystal": [{"to": "2 O", "distance_Å": 2.14, "stretching_constant_eV_per_Å2": 6.1}, {"to": "2 O", "distance_Å": 2.21, "stretching_constant_eV_per_Å2": 3.6}, {"to": "2 O", "distance_Å": 2.23, "stretching_constant_eV_per_Å2": 3.3}], "principal_stiffnesses_against_moving_that_atom_alone_eV_per_Å2": {"Y": [15.7, 20.3, 24.3], "In in the pure crystal": [12.9, 16.6, 19.3]}}, "HSE06": {"mean_conductivity_at_300_K_without_free_carriers_W_per_m_K": {"pure": 12.3, "1e17 per cm³": 12.3, "1e18 per cm³": 12.3, "1e19 per cm³": 12.1, "1e20 per cm³": 10.7, "1e21 per cm³": 6.49}, "defects_per_cm3_that_lower_it_by": {"a tenth": 7.2e+19, "half": "over 1e21"}, "with_1e20_defects_per_cm3": {"fall_at_300_K_percent": 13, "added_thermal_resistivity_at_300_K_m_K_per_kW": 12, "conductivity_at_300_K_with_part_of_the_scattering_W_per_m_K": {"the change of mass alone": 12.2, "the change of the bonds alone": 10.6}, "other_conductivities_W_per_m_K": {"at 200 K": {"pure": 21.1, "with_defects": 16.8}, "at 400 K": {"pure": 8.93, "with_defects": 8.1}, "at 600 K": {"pure": 5.99, "with_defects": 5.64}, "with boundaries that limit free paths to 20 nm, at 300 K": {"pure": 3.85, "with_defects": 3.45}, "with boundaries that limit free paths to 100 nm, at 300 K": {"pure": 6.29, "with_defects": 5.43}, "with boundaries that limit free paths to 1000 nm, at 300 K": {"pure": 9.77, "with_defects": 8.37}}, "below_which_half_of_the_heat_is_carried_by_relaxation_times_at_300_K": {"frequency_THz": {"pure": 1.6}, "free_path_nm": {"pure": 130}}, "mean_scattering_rates_of_phonons_at_300_K_per_ns": {"0.5 THz": {"by_the_defects": 0.06, "by_their_mass_alone": 0.00074, "by_their_bonds_alone": 0.059, "in_the_pure_crystal": 4.2}, "1 THz": {"by_the_defects": 0.9, "by_their_mass_alone": 0.012, "by_their_bonds_alone": 0.91, "in_the_pure_crystal": 14}, "1.5 THz": {"by_the_defects": 4.5, "by_their_mass_alone": 0.062, "by_their_bonds_alone": 4.7, "in_the_pure_crystal": 32}, "2 THz": {"by_the_defects": 15, "by_their_mass_alone": 0.21, "by_their_bonds_alone": 17, "in_the_pure_crystal": 55}, "3 THz": {"by_the_defects": 62, "by_their_mass_alone": 1.5, "by_their_bonds_alone": 70, "in_the_pure_crystal": 120}, "4 THz": {"by_the_defects": 68, "by_their_mass_alone": 6.2, "by_their_bonds_alone": 75, "in_the_pure_crystal": 210}}}, "lowest_resonance": {"frequency_THz": 4.7}, "the_guest's_neighbours": [{"to": "2 O", "distance_Å": 2.19, "stretching_constant_eV_per_Å2": 7.3}, {"to": "2 O", "distance_Å": 2.21, "stretching_constant_eV_per_Å2": 7.2}, {"to": "2 O", "distance_Å": 2.21, "stretching_constant_eV_per_Å2": 5.6}], "In's_neighbours_in_the_pure_crystal": [{"to": "2 O", "distance_Å": 2.13, "stretching_constant_eV_per_Å2": 5.9}, {"to": "2 O", "distance_Å": 2.21, "stretching_constant_eV_per_Å2": 3.4}, {"to": "2 O", "distance_Å": 2.22, "stretching_constant_eV_per_Å2": 3.3}], "principal_stiffnesses_against_moving_that_atom_alone_eV_per_Å2": {"Y": [15.9, 20.9, 25.0], "In in the pure crystal": [12.9, 16.7, 19.6]}}, "PBEsol": {"mean_conductivity_at_300_K_without_free_carriers_W_per_m_K": {"pure": 12.2, "1e17 per cm³": 12.2, "1e18 per cm³": 12.2, "1e19 per cm³": 11.9, "1e20 per cm³": 10.2, "1e21 per cm³": 5.67}, "defects_per_cm3_that_lower_it_by": {"a tenth": 5.2e+19, "half": 8.1e+20}, "with_1e20_defects_per_cm3": {"fall_at_300_K_percent": 17, "added_thermal_resistivity_at_300_K_m_K_per_kW": 16, "conductivity_at_300_K_with_part_of_the_scattering_W_per_m_K": {"the change of mass alone": 12.1, "the change of the bonds alone": 10.1}, "other_conductivities_W_per_m_K": {"at 200 K": {"pure": 21.1, "with_defects": 15.6}, "at 400 K": {"pure": 8.81, "with_defects": 7.74}, "at 600 K": {"pure": 5.85, "with_defects": 5.4}, "with boundaries that limit free paths to 20 nm, at 300 K": {"pure": 3.67, "with_defects": 3.23}, "with boundaries that limit free paths to 100 nm, at 300 K": {"pure": 6.1, "with_defects": 5.09}, "with boundaries that limit free paths to 1000 nm, at 300 K": {"pure": 9.62, "with_defects": 7.86}}, "below_which_half_of_the_heat_is_carried_by_relaxation_times_at_300_K": {"frequency_THz": {"pure": 1.5}, "free_path_nm": {"pure": 130}}, "mean_scattering_rates_of_phonons_at_300_K_per_ns": {"0.5 THz": {"by_the_defects": 0.11, "by_their_mass_alone": 0.00086, "by_their_bonds_alone": 0.11, "in_the_pure_crystal": 4.2}, "1 THz": {"by_the_defects": 1.6, "by_their_mass_alone": 0.014, "by_their_bonds_alone": 1.7, "in_the_pure_crystal": 14}, "1.5 THz": {"by_the_defects": 8.5, "by_their_mass_alone": 0.072, "by_their_bonds_alone": 8.9, "in_the_pure_crystal": 31}, "2 THz": {"by_the_defects": 29, "by_their_mass_alone": 0.25, "by_their_bonds_alone": 32, "in_the_pure_crystal": 56}, "3 THz": {"by_the_defects": 66, "by_their_mass_alone": 1.7, "by_their_bonds_alone": 75, "in_the_pure_crystal": 120}, "4 THz": {"by_the_defects": 68, "by_their_mass_alone": 6.1, "by_their_bonds_alone": 74, "in_the_pure_crystal": 190}}}, "lowest_resonance": {"frequency_THz": 4.6}, "the_guest's_neighbours": [{"to": "2 O", "distance_Å": 2.2, "stretching_constant_eV_per_Å2": 7.0}, {"to": "2 O", "distance_Å": 2.21, "stretching_constant_eV_per_Å2": 5.6}, {"to": "2 O", "distance_Å": 2.22, "stretching_constant_eV_per_Å2": 7.0}], "In's_neighbours_in_the_pure_crystal": [{"to": "2 O", "distance_Å": 2.14, "stretching_constant_eV_per_Å2": 5.8}, {"to": "2 O", "distance_Å": 2.21, "stretching_constant_eV_per_Å2": 3.5}, {"to": "2 O", "distance_Å": 2.23, "stretching_constant_eV_per_Å2": 3.3}], "principal_stiffnesses_against_moving_that_atom_alone_eV_per_Å2": {"Y": [15.0, 19.3, 23.7], "In in the pure crystal": [12.3, 15.7, 18.3]}}}, "agreement": "At 300 K, 1e20 of these defects per cm³ lower the mean conductivity by 18% in r²SCAN, 13% in HSE06 and 17% in PBEsol. So the methods roughly agree on the added resistivity, whose largest value is 1.39 times the smallest. Beside that of the In that it replaces, the guest's mean stiffness is 24% higher in r²SCAN, 26% higher in HSE06 and 25% higher in PBEsol. In every method the change of the bonds alone scatters more than that of mass. The lowest resonance is at 4.5 THz in r²SCAN, 4.7 THz in HSE06 and 4.6 THz in PBEsol.", "structure": {"host": {"cell_in_Å": {"r²SCAN": {"a": 10.176}, "HSE06": {"a": 10.151}, "PBEsol": {"a": 10.17}}, "sites_in_r²SCAN": [["In", "8a", 0.0, 0.0, 0.0], ["In", "24d", 0.2838, 0.0, 0.25], ["O", "48e", 0.0954, 0.1402, 0.6321]], "starting_structure": "a measured one from the Crystallography Open Database"}, "the_guest's_place_in_r²SCAN_as_fractions_of_the_cell": [0.305, 0.0, 0.25], "nearby_atoms_in_r²SCAN_in_Å_from_the_guest_with_x_along_a_and_y_in_the_plane_of_a_and_b": [["Y", 0.0, 0.0, 0.0], ["O", 0.95, -1.52, -1.27], ["O", 0.95, 1.52, 1.27], ["O", -2.09, 0.51, 0.56], ["O", 0.63, 1.36, -1.63], ["O", -2.09, -0.51, -0.56], ["O", 0.63, -1.36, 1.63], ["In", 2.02, 0.0, -2.6], ["In", 2.01, 2.58, -0.36], ["In", 2.01, -2.58, 0.36], ["In", 2.02, 0.0, 2.6], ["In", -0.5, 2.29, 2.66], ["In", -0.5, -2.29, -2.66], ["O", 3.31, 0.96, -1.11], ["O", 3.31, -0.96, 1.11]]}, "notes": {"on all the methods": ["These values are for this defect alone, spread at random, with no clusters or precipitates. The higher concentrations may be far more than the crystal can dissolve.", "A charged defect comes with free carriers or with other defects that balance its charge, and their own scattering is left out, as is any heat that carriers conduct. For a shallow dopant, the free carriers can scatter more than the dopant does.", "The charge's pull on the ions is included only within the supercell. In 16 tests in r²SCAN, carrying it on to 11 Å by Coulomb's law typically raised the added resistivity by about 10% (from −4 to +21%), so it's probably a little low here, unless other charges screen that pull. The rates at the lowest frequencies typically rose by half, and at most nearly threefold, while some others fell. In 56 more tests it moved the lowest resonance by over 10% in about a tenth, and at most by a factor of two.", "Spin–orbit coupling is left out.", "In r²SCAN, the added resistivity at 1e20 per cm³ changes by 3.1% without the finest mesh of wavevectors, by relaxation times, and by 0.32% if the second neighbours' own force constants come from the strain alone.", "The pure crystal's own force constants and scattering rates were calculated once beforehand, in 3,267 core-hours, which the runs below leave out.", "VASP prints its BRMIX warning once in a charged cell's first, rough run, since that starts from neutral atoms' density. That one is harmless."]}, "run_times": ["r²SCAN relaxation in VASP (80 atoms): 618 s on 16 vCPUs (AMD EPYC).", "r²SCAN force constants in VASP, 3 runs (80 atoms): 1,639 to 2,068 s each on 16 vCPUs (AMD EPYC).", "the change in the force constants, and the supercell's stability, 5 runs: 2 s each on 4 vCPUs (AMD EPYC, Intel Xeon).", "r²SCAN relaxation in VASP, 2 runs (160 atoms): 984 to 2,907 s each on 32 vCPUs (AMD EPYC).", "r²SCAN force constants in VASP, 9 runs (160 atoms): 1,654 to 3,979 s each on 32 vCPUs (AMD EPYC, Intel Xeon).", "the T-matrix, and the Boltzmann equation in phono3py, 3 runs: 288 to 344 s each on 16 vCPUs (AMD EPYC, Intel Xeon).", "the scattering's phase shifts, for any resonances, 3 runs: 78 to 126 s each on 16 vCPUs (AMD EPYC, Intel Xeon).", "HSE06 relaxation in VASP (80 atoms): 1,345 s on 32 vCPUs (AMD EPYC).", "HSE06 force constants in VASP, 7 runs (80 atoms): 1,296 to 5,555 s each on 32 vCPUs (AMD EPYC, Intel Xeon).", "PBEsol relaxation in VASP (80 atoms): 502 s on 16 vCPUs (Intel Xeon).", "PBEsol force constants in VASP (80 atoms): 2,072 s on 16 vCPUs (AMD EPYC)."]}